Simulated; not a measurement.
{"formula": "MoFe2Ni9", "space_group": "P4/mmm", "property": "orbital make-up of the electronic states", "method": {"name": "r²SCAN, with Löwdin's projections of the states", "program": "our DFT code", "known_error": "In our tests on 61 crystals, our DFT code and VASP agreed within 0.05 eV on a centre and 1 point on a share nine times in ten, but another choice of orbitals often changes a share by 10 to 60% of itself, and typically moves a centre by 0.1 eV, or by 0.3 for an early metal's d and 0.7 for a metal's p."}, "notes": ["Our DFT code projects the states on free atoms' orbitals, made orthogonal by Löwdin's method, and our own script averages over energy, so counts and shares are approximate.", "A shell's centre is the mean energy of the middle 80% of its filled states, over all its element's atoms, and its marks are the means around their 10% and 90% points. Its count includes its share of the bonds, so a formally empty shell has one too.", "Energies are from the Fermi level, and states are counted down to −12 eV, or −17 for Mo 4d. A shell may have gaps between its marks, so its centre is a mean and needn't be a level. Weight in a distant band can pull a mark far out, and the centre too.", "Densities of states are of both spins, and are converged to about 5%, except beside narrow peaks and in dips. Those at the Fermi level are averaged over about 0.1 eV, so beside a steep edge they take in its tail.", "The rest of the states lies in shells that aren't named, such as most elements' outer s, or in no orbital, as between the atoms. Most metals' empty p shells aren't projected on, so their neighbours' counts and shares take in part of that weight.", "The remaining notes are on the crystal's structure and ground state.", "r²SCAN puts the magnetic metals Cr, Fe and Co too low in energy beside many of their compounds, so one that has been made can seem unstable, most of all where that element is among its competing phases.", "r²SCAN can give a metal moments that are too large, or that the real one lacks, and can choose the wrong order."], "caution": "The crystal's structure or ground state is in some doubt; see the notes after the results.", "structure": {"cell": {"a": 3.542, "c": 10.626}, "sites": [["Mo", "1a", 0, 0, 0], ["Fe", "2g", 0, 0, 0.3386], ["Ni", "1c", 0.5, 0.5, 0], ["Ni", "2e", 0, 0.5, 0.5], ["Ni", "2h", 0.5, 0.5, 0.3352], ["Ni", "4i", 0, 0.5, 0.1703]], "relaxed_in": "r²SCAN", "starting_structure": "a calculated one from the Alexandria database"}, "values": {"filled_shells": {"Mo 4d": {"electrons_per_atom": 5.4, "centre_eV": -3.67, "lower_mark_eV": -5.7, "upper_mark_eV": -0.8}, "Fe 3d": {"electrons_per_atom": 6.5, "centre_eV": -3.93, "lower_mark_eV": -5.6, "upper_mark_eV": -1.5}, "Ni 3d": {"electrons_per_atom": 8.8, "centre_eV": -2.47, "lower_mark_eV": -4.4, "upper_mark_eV": -1.0}}, "states_at_the_fermi_level_per_eV_per_atom": 0.65, "mean_states_per_eV_per_atom_in_ranges_from_the_fermi_level": {"−1.5 to 0 eV": 1.18, "−0.3 to 0 eV": 0.62, "0 to 0.3 eV": 0.73, "0 to 1.5 eV": 1.0}, "shares_at_the_fermi_level_percent": {"Ni 3d": 68, "Mo 4d": 16, "Fe 3d": 7, "the rest": 10}, "states_at_the_fermi_level_per_eV_per_atom_of_its_element": {"Mo 4d": 1.22, "Fe 3d": 0.27, "Ni 3d": 0.58}}, "ground_state": {"method": "r²SCAN", "program": "our DFT code", "energy_above_hull_meV_per_atom": 45, "magnetic_order": "ferromagnetic", "kind_of_order_is_decided_in_this_method": false}, "notes_on_the_results": {"notes": ["Within 1.5 eV of the Fermi level the density of states, per eV and atom and averaged over about 0.1 eV, is highest (2.69) at the lower end of that range. Within 1.5 eV of the Fermi level it is lowest (0.47) at the upper end of that range.", "The remaining notes are on the crystal's structure and ground state.", "The magnetic order is undecided, since the lowest states are too close to rank with confidence."]}, "run_times": {"this_property": ["Our DFT code, r²SCAN single point with density of states (12 atoms, 400 k-points, 2,527-point k-mesh for the density of states, spin-polarised): 98 s on 16 vCPUs (Intel Xeon)."]}}